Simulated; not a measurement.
{"material": "amorphous Zn₈₀Si₁₄Sn₆ oxide", "family": "amorphous oxide semiconductors", "design": {"base": "Zn", "second": "Sn", "second_percent": 6, "third": "Si", "third_percent": 14, "fourth": null, "fourth_percent": 0}, "nominal_atomic_percent": {"O": 54.55, "Si": 6.36, "Sn": 2.73, "Zn": 36.36}, "method": "One cell of this glass, which learned potentials quenched from the melt and DFT then relaxed. One cell's values scatter about the glass's. Springs kept the hot anions from pairing. So fast a quench leaves more disorder than a real glass has, and the composition may really crystallise or unmix. VASP then calculated the cells in r²SCAN+rVV10 at one k-point, without spin. A cell counts as relaxed if no force is over 0.15 eV/Å. A learned potential proposes how the ions follow a strain or a field, and directions in which it slides are pinned. That can leave one cell's modulus a fifth too high. The moduli are Voigt's averages, an upper bound. Neighbours are counted within 1.32 times the cation's usual distance to its three nearest anions, and their means are over the cations. The mean bond length averages each kind of bond's median. The formation energy is from the elements' crystals and molecules, whose runs had their own cutoff and k-meshes, with no correction. The electrons' responses are plain r²SCAN's. ε∞ is from our DFT code, by perturbation theory on a 3×3×3 mesh, with the cells as VASP had relaxed them. The ions' part of κ is VASP's, with Born charges from a finite field at one k-point. The spectrum is VASP's, of independent electrons on a 3×3×3 mesh, with the empty bands raised by HSE06's shift. Tauc's line is fitted where α is 30,000 to 200,000 per cm, and no gap is given where it ends well below the cells' lowest transitions. The index is at 633 nm, from our DFT code's ε∞, with that spectrum's dispersion.", "check_against_measurements": {"summary": "Against measurements on dense films and bulk glasses of oxides and oxynitrides, this method's mean error, and its root-mean-square error in a change, were: density 1% low and 5% (45 cases); Young's modulus 18% low and 21% (29 cases); index 1% high and 3% (34 cases); dielectric constant κ 3% low and 37% (76 cases); Tauc gap 13% low and 23% (31 cases, and 1 with no value). Over amorphous materials of all sorts, they were 1% high and 2% for 50 bond lengths, and 1% high and 13% for 53 coordination numbers. No formation energy or thermal conductivity was compared. Those cases had ε∞ from VASP's finite field at one k-point, so the index and κ with our DFT code's ε∞ haven't been compared with measurements.", "properties": {"density": {"bar": "met", "least_change_taken_as_resolved": "12%"}, "Young's modulus": {"bar": "missed, with an error in a change of 21% (23% among films), against a bar of 11% and 64% for predicting no change", "least_change_taken_as_resolved": "26%"}, "refractive index": {"bar": "missed, with an error in a change of 4.1% among films, against a bar of 3.5% and 19% for predicting no change", "least_change_taken_as_resolved": "7%"}, "dielectric constant κ": {"bar": "missed, with an error in a change of 37% (45% among films), against a bar of 15% and 90% for predicting no change", "least_change_taken_as_resolved": "57%"}, "mean bond length": {"bar": "missed, with an error in a change of 2.7% among films, against a bar of 2% and 22% for predicting no change", "least_change_taken_as_resolved": "4%"}, "mean coordination number": {"bar": "missed, with an error in a change of 13% (15% among films), against a bar of 10% and 69% for predicting no change", "least_change_taken_as_resolved": "17%"}}}, "atoms_in_the_cell": {"O": 54, "Si": 6, "Sn": 3, "Zn": 36}, "density_g_per_cm3": 5.238, "youngs_modulus_gpa": 95.006, "mean_coordination": 4.222, "mean_bond_length_angstrom": 1.945, "formation_energy_ev_per_atom": -1.856, "static_dielectric_constant": 11.824, "refractive_index": 1.972, "bulk_modulus_gpa": 91.251, "shear_modulus_gpa": 35.811, "electronic_dielectric_constant": 3.743, "hse06_gap_between_levels_at_gamma_ev": 2.967, "failures": [], "structure_from_the_learned_potential": {"cubic_cell_side_angstrom": 10.621, "positions_angstrom": {"O": [[5.709, 1.851, 9.173], [7.388, 0.022, 0.959], [5.057, 4.811, 7.506], [10.069, 10.121, 10.544], [8.456, 0.988, 5.138], [1.472, 1.315, 1.865], [7.741, 10.587, 8.178], [7.428, 8.699, 2.814], [9.239, 5.925, 9.324], [7.899, 8.105, 0.16], [8.264, 9.082, 5.924], [6.769, 6.615, 5.282], [0.445, 6.97, 0.458], [2.378, 6.208, 8.441], [4.132, 1.254, 1.092], [0.328, 9.443, 3.068], [10.363, 4.168, 7.552], [5.504, 8.907, 0.983], [7.888, 5.123, 7.302], [1.868, 6.016, 5.695], [10.57, 0.984, 7.814], [3.863, 6.862, 0.051], [1.009, 8.657, 5.445], [2.278, 3.137, 6.969], [5.913, 2.609, 6.258], [5.076, 4.258, 1.789], [3.513, 8.094, 6.869], [3.556, 2.139, 4.379], [10.076, 6.721, 6.939], [7.626, 3.838, 4.513], [0.8, 0.716, 4.909], [3.591, 3.765, 9.959], [7.332, 3.09, 1.518], [1.784, 6.364, 2.979], [4.572, 4.677, 4.847], [2.819, 9.974, 3.798], [4.533, 7.318, 3.409], [2.502, 3.896, 1.948], [6.511, 4.902, 10.313], [9.506, 6.472, 4.022], [2.428, 8.921, 1.006], [0.473, 3.471, 4.266], [9.354, 1.653, 2.381], [6.115, 7.52, 8.444], [9.111, 2.268, 10.368], [7.236, 5.744, 2.121], [5.442, 10.026, 6.501], [9.734, 4.188, 1.657], [4.153, 9.694, 8.841], [0.927, 3.674, 10.039], [1.019, 8.607, 8.692], [6.007, 0.616, 3.681], [2.264, 1.145, 9.613], [3.042, 0.114, 6.566]], "Si": [[4.01, 9.633, 7.218], [7.105, 9.047, 1.25], [6.561, 4.553, 1.276], [8.943, 2.765, 1.282], [9.385, 5.459, 7.751], [1.278, 9.862, 4.356]], "Sn": [[6.427, 4.751, 5.932], [1.469, 7.466, 7.111], [2.36, 2.519, 0.448]], "Zn": [[9.134, 0.108, 6.765], [4.312, 0.32, 4.717], [2.27, 4.273, 8.586], [0.986, 4.259, 5.979], [5.423, 3.719, 9.109], [7.34, 6.502, 9.603], [7.58, 9.987, 4.275], [2.107, 7.557, 10.056], [3.932, 7.923, 1.792], [0.901, 10.468, 9.247], [10.336, 2.635, 8.846], [4.003, 3.191, 6.121], [1.578, 1.302, 6.799], [5.026, 8.282, 9.862], [2.942, 10.531, 1.867], [0.866, 4.668, 2.726], [8.355, 0.439, 9.925], [10.48, 5.186, 0.049], [4.229, 0.818, 9.703], [5.941, 1.067, 1.749], [6.921, 8.887, 7.317], [4.19, 3.55, 3.269], [1.072, 7.926, 2.024], [9.802, 8.198, 10.322], [6.348, 1.179, 7.516], [1.787, 2.052, 3.677], [3.672, 5.142, 0.762], [10.456, 0.174, 1.686], [6.87, 2.077, 4.617], [4.387, 6.55, 7.819], [3.408, 6.233, 4.417], [8.607, 7.259, 5.504], [6.402, 7.055, 3.43], [9.746, 2.066, 4.309], [0.607, 6.931, 4.428], [8.58, 5.016, 3.345]]}}, "structure_relaxed_by_dft": {"cubic_cell_side_angstrom": 10.586, "positions_angstrom": {"O": [[5.738, 1.83, 9.151], [7.383, 0.039, 0.962], [5.02, 4.775, 7.48], [10.034, 10.075, 10.508], [8.408, 1.001, 5.142], [1.452, 1.309, 1.85], [7.713, 10.52, 8.138], [7.446, 8.671, 2.804], [9.22, 5.935, 9.293], [7.881, 8.088, 0.137], [8.259, 9.046, 5.885], [6.785, 6.585, 5.271], [0.446, 6.935, 0.47], [2.352, 6.19, 8.438], [4.115, 1.268, 1.081], [0.294, 9.409, 3.069], [10.324, 4.145, 7.53], [5.496, 8.895, 0.997], [7.84, 5.064, 7.315], [1.875, 5.994, 5.694], [10.53, 0.968, 7.791], [3.88, 6.843, 0.057], [0.99, 8.63, 5.442], [2.269, 3.127, 6.958], [5.893, 2.597, 6.23], [5.048, 4.249, 1.79], [3.487, 8.055, 6.848], [3.529, 2.127, 4.374], [10.025, 6.684, 6.896], [7.627, 3.822, 4.504], [0.769, 0.724, 4.9], [3.589, 3.744, 9.93], [7.291, 3.067, 1.529], [1.833, 6.36, 2.963], [4.569, 4.673, 4.825], [2.789, 9.942, 3.784], [4.537, 7.389, 3.461], [2.489, 3.887, 1.951], [6.504, 4.872, 10.278], [9.518, 6.461, 3.943], [2.421, 8.891, 0.999], [0.46, 3.479, 4.251], [9.318, 1.647, 2.395], [6.082, 7.478, 8.405], [9.069, 2.261, 10.334], [7.206, 5.739, 2.112], [5.42, 9.977, 6.448], [9.69, 4.175, 1.657], [4.143, 9.656, 8.808], [0.922, 3.655, 10.019], [0.95, 8.56, 8.681], [5.979, 0.612, 3.642], [2.266, 1.149, 9.555], [3.017, 0.107, 6.546]], "Si": [[3.995, 9.592, 7.182], [7.105, 9.028, 1.246], [6.534, 4.539, 1.278], [8.906, 2.748, 1.286], [9.339, 5.431, 7.728], [1.25, 9.835, 4.351]], "Sn": [[6.408, 4.727, 5.917], [1.448, 7.44, 7.099], [2.357, 2.505, 0.449]], "Zn": [[9.124, 0.087, 6.734], [4.301, 0.307, 4.693], [2.26, 4.256, 8.567], [0.983, 4.245, 5.963], [5.419, 3.695, 9.081], [7.304, 6.484, 9.585], [7.567, 9.975, 4.249], [2.107, 7.525, 10.044], [3.924, 7.899, 1.809], [0.905, 10.432, 9.237], [10.296, 2.618, 8.82], [3.986, 3.188, 6.112], [1.57, 1.302, 6.786], [5.036, 8.27, 9.842], [2.936, 10.502, 1.858], [0.865, 4.681, 2.714], [8.319, 0.428, 9.876], [10.442, 5.165, 0.053], [4.228, 0.822, 9.653], [5.933, 1.103, 1.723], [6.901, 8.826, 7.265], [4.158, 3.535, 3.261], [1.041, 7.91, 2.024], [9.789, 8.148, 10.203], [6.343, 1.162, 7.469], [1.76, 2.046, 3.659], [3.642, 5.13, 0.759], [10.393, 0.164, 1.682], [6.83, 2.072, 4.574], [4.35, 6.511, 7.82], [3.423, 6.241, 4.42], [8.624, 7.24, 5.439], [6.394, 7.051, 3.427], [9.683, 2.095, 4.316], [0.643, 6.902, 4.411], [8.566, 4.997, 3.323]]}}, "run_times": ["r²SCAN response to a field in our DFT code, 4 runs (99 atoms): 25 to 30 s each on one H100."]}